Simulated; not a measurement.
{"formula": "Sr4ZnTi3O12", "space_group": "Im-3m", "property": "magnetic ordering temperature, exchange couplings and magnons", "method": {"name": "r²SCAN linear response, with a classical Monte Carlo", "program": "The DFT code and UppASD 6.0.2", "known_error": "Our tests had too few crystals with such spins to give its error, but a weak ferromagnet's temperature can be over ten times too high."}, "notes": ["These values belong to the calculated collinear order, which may well not be the real one, and another order would have others.", "The spins are turned slightly, with all the electrons free to relax, and the energy is mapped on E = −Σ J e·e over pairs of unit vectors, so a positive J favours parallel spins.", "The response is on a k-mesh of 512 points, with 212 empty bands and a smearing of 0.1 eV.", "The Curie–Weiss temperature is much rougher than an ordering temperature, and can have the wrong sign where couplings compete.", "An element's sites are numbered as they come in the structure.", "The remaining notes are on the crystal's structure and ground state.", "r²SCAN can give a metal moments that are too large, or that the real one lacks, and can choose the wrong order."], "caution": "Some of these results are doubtful; see the notes after them.", "structure": {"cell": {"a": 7.841}, "sites": [["Sr", "8c", 0.25, 0.25, 0.25], ["Zn", "2a", 0, 0, 0], ["Ti", "6b", 0, 0.5, 0.5], ["O", "12d", 0.25, 0, 0.5], ["O", "12e", 0.2567, 0, 0]], "relaxed_in": "r²SCAN", "starting_structure": "a calculated one from the Alexandria database"}, "values": {"curie_temperature_K": null}, "ground_state": {"method": "r²SCAN", "program": "dft", "energy_above_hull_meV_per_atom": 78, "magnetic_order": "ferromagnetic"}, "notes_on_the_results": {"notes": ["None of the figures below is given as a value, since its spins lie on molecules or small clusters, whose atoms turn together, and the model takes each atom for a spin of its own.", "An oxide or a halide without a gap is often a false metal, whose couplings can be far from the real crystal's.", "In this calculation it is a metal. Its spins are Zn 0.12 and O2 0.30 μB, with what they induce around them. The moment on O1 (0.10 μB) counts as induced, and not as a spin.", "The chief couplings in meV, each with the first atom's number of such neighbours: Zn–O2 +18.5 (6 at 2.01 Å), +5.9 (6 at 5.83 Å); O2–O2 +3.3 (4 at 2.85 Å), +18.4 (1 at 3.81 Å), +8.8 (1 at 4.03 Å), +0.29 (8 at 4.76 Å), +0.6 (8 at 6.17 Å). They are chosen by strength, number and nearness, and the strongest left out is Zn–Zn +2.6 (6 at 7.84 Å).", "All of one atom's couplings add up to: Zn +132, O2 +72.5 meV. The model fades them out between 7 and 14 Å, and each sum is of the faded ones, though the chief couplings are given whole.", "In the model this order is stable against every small turn, so no spiral, canting or other order lies lower.", "In a classical Monte Carlo (UppASD) it orders at 200 K, against 330 K in mean field. Moments this small change their size as they turn, which the model leaves out, so the temperatures may be wrong by a factor of two or more. The Curie–Weiss temperature is +258 K.", "Magnons, by UppASD's linear spin-wave theory without anisotropy: their band is 2620 meV wide, and the stiffness D of ħω = Dq² is 1010 meV Å². That is an exchange stiffness A of 3.2 pJ/m. The higher magnons would be broadened by the electrons' spin flips. The model holds these small moments at a fixed size, so its magnons may be far off.", "The remaining notes are on the crystal's structure and ground state.", "Its largest moments lie on anions, and r²SCAN could have missed a gap that needs a distortion, or an order of the orbitals or charges.", "The ground state's Fermi level lies about 0.6 eV below a gap of about 2.5 eV, with 2 holes between them for every 20 atoms. The crystal's carriers and moments are those of holes in its anions' p bands. A functional without exact exchange spreads such holes too far, and so can a hybrid on the same symmetric structure. A real crystal would probably trap them, on single anions or in bonds between two, and not be a magnetic metal."]}, "run_times": {"this_property": ["r²SCAN single point (20 atoms, 4×4×4 k-mesh, spin-polarised, light settings): 15 s on 4 vCPUs (Intel Xeon).", "r²SCAN single point with exchange couplings (20 atoms, 8×8×8 k-mesh, spin-polarised): 53 min on 16 vCPUs (Intel Xeon).", "UppASD, classical Heisenberg Monte Carlo temperature scan with the model's ground state and spin waves (7 spins and 1,223 couplings per cell, supercells of some thousands of spins): 49 s on 16 vCPUs (AMD EPYC).", "Together these used 14 vCPU-hours."]}}